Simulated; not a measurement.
{"formula": "MgRh2Ge", "space_group": "Fm-3m", "property": "Bader charges", "method": {"name": "r²SCAN, with Bader's analysis of the density", "program": "our DFT code", "known_error": "In our tests on over 100 crystals, our DFT code's and VASP's mean charges of an element differed by 0.01 e in the median, and by about 0.3 e at most, in perchlorates, where our DFT code's match a calculation with all the electrons."}, "notes": ["A Bader charge is not an oxidation state: in a salt it's usually smaller, and in an alloy it also counts how the atoms share the space.", "Our own script averages the atoms' charges, and gives any maximum of the density on a bond between two like atoms of a non-metal or metalloid to those atoms.", "Electrons between the atoms, as in an electride, count as an atom's unless the density has a maximum there."], "structure": {"cell": {"a": 6.052}, "sites": [["Mg", "4a", 0, 0, 0], ["Rh", "8c", 0.25, 0.25, 0.25], ["Ge", "4b", 0.5, 0.5, 0.5]], "relaxed_in": "r²SCAN", "starting_structure": "a calculated one from the Materials Project"}, "values": {"mean_charges_e": {"Mg": 1.62, "Rh": -0.91, "Ge": 0.21}, "mean_basin_volumes_Å3": {"Mg": 4.8, "Rh": 18.4, "Ge": 13.8}}, "ground_state": {"method": "r²SCAN", "program": "our DFT code", "energy_above_hull_meV_per_atom": 0, "magnetic_order": "none"}, "run_times": {"this_property": ["Our DFT code, r²SCAN single point with Bader charges (4 atoms, 16×16×16 k-mesh): 10 s on 4 vCPUs (AMD EPYC)."]}}